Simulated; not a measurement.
{"step": "N2H4* → NH2NH* + H*", "face": "Pt(111)", "about": "Part of a network of reactions for the thermal atomic layer deposition of Pt on itself. The slab was cut from the crystal at rev-vdW-DF2's lattice (a = 3.954 Å), and is 6.8 Å thick, with its lowest 50% of atoms held. In rev-vdW-DF2's tests of this slab with Cl, CO and an adatom, a finer k-mesh than the energies' moved an energy of adsorption by up to 0.02 eV (1.5%), a wider cell (where the site was the same) by 0.03 eV (1.7%), and more held layers by 0.04 eV (2.7%), where the percentages are of those energies' mean size.", "method": "Plane-wave PAW DFT in our DFT code. rev-vdW-DF2 made the structures and vibrations, from starts that learned potentials proposed, and r²SCAN+rVV10, optB88-vdW and RPBE are single points on those structures. optB88-vdW is close kin to rev-vdW-DF2, so their agreement shows little, and RPBE has no dispersion, so it binds large fragments too weakly. A star marks what is adsorbed. Each fragment is alone in its cell on a clean face, where a film that grows is crowded and rough. Energies are electronic, with no zero-point energy unless they say so. The slab is Pt76, with its lowest 38 atoms held, in a cell of 1.29 nm² by 25 Å, with a dipole correction. Its k-mesh is 2×2 shifted for structures and 3×3 shifted for energies, which are extrapolated from a Gaussian smearing of 0.2 eV. Each energy had a search for lower electronic states. rev-vdW-DF2's also tested for a magnet, and the other methods have spin only where it found one. Wavenumbers are with the slab held still, so by the reduced mass the stretch of a bond to one of its atoms is too low, by up to about half where that atom is much the lighter. Reactants and products are each at their lowest found, and apart, from runs that aren't among those timed here. Free molecules and solids were relaxed in rev-vdW-DF2 too, in cells and meshes of their own, and each method has one cutoff for them and the slab. Atoms count as bonded within 1.22 times the sum of their covalent radii plus 0.1 Å, and hollows of different stacking aren't told apart.", "search": "The learned potential PET-MAD began 18 scans and 40 guesses with the bonds half made, and refined the lowest, which it also tried at 24 other places. Another learned potential climbed from 32 copies of the lowest tops. DFT tried 2 of the lowest paths, and a lower one may exist. Moves between sites and conformers are taken to be faster than the step. One calculator jumped between all these structures, which is the likely cause of any warning on its trajectory's energy.", "known_errors": ["Against 15 barriers of small molecules on Ru, Rh, Ir and NiAl, derived from measurements (three are those of functionals that match molecular beams, one of them RPBE), the mean absolute error was 0.41 eV (46% of the mean size) in rev-vdW-DF2, 0.50 (55%) in r²SCAN+rVV10, 0.35 (39%) in optB88-vdW and 0.16 (18%) in RPBE. On average rev-vdW-DF2 put the 7 from the gas 0.56 eV (77%) too low, the 5 splittings on the surface 0.29 eV (31%) too low and the 3 recombinations 0.28 eV (22%) too high. In rev-vdW-DF2, 29 differences between them of over 0.2 eV (0.87 on average) were 58% off, and 86% had the right sign. So rev-vdW-DF2 missed our pass mark (0.2 eV and 25%, with differences under 50% off and 85% right in sign). RPBE met it. Trends between faces are barely tested. No measured case had a halogen, a precursor or a large ligand, or was on Mo or a silicide.", "A random 162 steps were searched again on PET-MAD alone, about three times as hard and from another seed. In rev-vdW-DF2 its top was over 0.1 eV lower (about 14% of a typical barrier) in 24, and that much higher in 11. Only 10 of the lower ones were converged saddles that lead to the products, and those were at most 0.5 eV lower.", "As a test of the program alone, VASP made r²SCAN+rVV10 single points on the same structures for 1099 steps of smaller fragments without spin. Its barriers differed from our DFT code's by a mean 0.004 eV (0.6% of their mean size), and by at most 0.03."], "outcome": "The top is a saddle that was converged on DFT's forces, with a negative curvature along its mode. DFT relaxations from its two sides gave the structures before and after it. Those could stop at 0.05 eV/Å, so either may be a shelf and no true minimum.", "top_above_the_reactants_eV": {"rev-vdW-DF2": 0.79, "r²SCAN+rVV10": 0.74, "optB88-vdW": 0.86, "RPBE": 1.05, "range": "0.31 eV, 36% of their mean size (0.12 eV without RPBE)"}, "top_above_the_free_molecule_eV": {"rev-vdW-DF2": -0.75, "r²SCAN+rVV10": -1.0, "optB88-vdW": -0.66, "RPBE": 0.28, "range": "1.28 eV, 190% of their mean size (0.34 eV without RPBE)", "signs": "differ, but only by RPBE's"}, "reaction_energy_eV": {"rev-vdW-DF2": -0.03, "r²SCAN+rVV10": -0.27, "optB88-vdW": 0.11, "RPBE": 0.37, "range": "0.64 eV, 328% of their mean size (0.38 eV without RPBE)", "signs": "differ"}, "rates": {"about": "By transition-state theory, at kT/h over the highest in free energy of the top and the two sides, with no tunnelling, diffusion or count of equivalent paths. Where two fragments meet, a constant is per site, and is to be multiplied by both coverages. The adsorbate's atoms vibrate harmonically on a rigid slab, with imaginary modes and those under 50 cm⁻¹ raised to that, which understates the entropy of what is loosely bound.", "°C": [200, 300, 400], "forward": {"rev-vdW-DF2_zero_point_change_to_the_top_eV": -0.18, "rev-vdW-DF2_prefactor_over_the_top_at_300_°C_per_s": "3.5e+11", "log10_rate_constant_per_s": {"rev-vdW-DF2": [5.1, 6.2, 7.0], "r²SCAN+rVV10": [5.5, 6.6, 7.4], "optB88-vdW": [4.3, 5.6, 6.5], "RPBE": [2.3, 3.9, 5.1], "range": [3.2, 2.7, 2.3], "range_without_RPBE": [1.2, 1.0, 0.9]}}, "backward": {"rev-vdW-DF2_zero_point_change_to_the_top_eV": -0.02, "rev-vdW-DF2_prefactor_over_the_top_at_300_°C_per_s": "1.4e+13", "log10_rate_constant_per_s": {"rev-vdW-DF2": [4.6, 6.1, 7.2], "r²SCAN+rVV10": [2.5, 4.4, 5.7], "optB88-vdW": [5.3, 6.7, 7.7], "RPBE": [6.0, 7.3, 8.2], "range": [3.5, 2.9, 2.5], "range_without_RPBE": [2.8, 2.3, 2.0]}}, "from_the_gas": {"about": "Of an ideal gas that is trapped at every collision, and then either leaves or takes this step, on 15 sites a nm².", "collisions_per_site_and_s_at_10_Pa": [14000.0, 13000.0, 12000.0], "log10_chance_per_collision": {"rev-vdW-DF2": [0.0, 0.0, 0.0], "r²SCAN+rVV10": [0.0, 0.0, 0.0], "optB88-vdW": [0.0, 0.0, 0.0], "RPBE": [-6.8, -6.4, -6.1], "range": [6.8, 6.4, 6.1], "range_without_RPBE": [0.0, 0.0, 0.0]}}}, "in_rev-vdW-DF2": {"apart": {"N2H4*": "N to 1 Pt", "H*": "H to 3 Pt", "NH2NH*": "N to 2 Pt; N to 1 Pt"}, "along_the_path": {"before": {"eV_against_the_top_on_the_structures_mesh": -0.69, "parting_N1–H2_Å": 1.03, "bonded": "N to 1 Pt (×2)"}, "top": {"eV_against_the_top_on_the_structures_mesh": 0.0, "parting_N1–H2_Å": 1.57, "bonded": "N to 1 Pt (×2); H to 1 Pt"}, "after": {"eV_against_the_top_on_the_structures_mesh": -0.48, "parting_N1–H2_Å": 3.03, "bonded": "N to 1 Pt (×2); H to 1 Pt"}}, "at_the_top": {"bonds_to_the_slab_Å": {"N1–Pt(s)": [2.08], "H2–Pt(s)": [1.66], "N4–Pt(s)": [2.12]}, "own_bonds_Å": {"N1–H3": 1.03, "N1–N4": 1.45, "N4–H5": 1.03, "N4–H6": 1.03}, "bader_charge_e": 0.17, "bader_charges_e": {"N1": -0.57, "H2": 0.19, "H3": 0.37, "N4": -0.63, "H5": 0.41, "H6": 0.4}, "work_function_eV": {"clean": 5.95, "with_it": 4.94}, "d_band_centre_of_the_bonded_atoms_when_clean_eV": -2.18, "largest_move_of_a_slab_atom_Å": 0.13, "wavenumbers_cm-1": "689i 154 213 335 383 503 637 701 827 875 1072 1176 1294 1396 1542 3283 3304 3371", "structure_Å": "N1 0.00 0.00 1.99; H2 -0.78 -1.28 1.51; H3 0.66 0.20 2.76; N4 -1.12 0.91 2.05; H5 -1.89 0.49 2.58; H6 -0.86 1.82 2.45; Pt(s) 0.87 0.08 0.10; Pt(s) -1.44 -1.70 0.05; Pt(s) -1.76 1.23 0.05"}}, "notes": ["No barrier was sought between the gas and its adsorbed state."], "run_times": ["a search for a fragment's poses with the learned potential PET-MAD (82 atoms): 253 s on 16 vCPUs (Intel Xeon).", "a search for a step's saddles with the learned potential PET-MAD (82 atoms): 1,013 s on 16 vCPUs (AMD EPYC).", "rev-vdW-DF2 search for a saddle and its ends in our DFT code, with the learned potential PET-MAD choosing the steps (82 atoms): 616 s on 16 vCPUs (AMD EPYC).", "rev-vdW-DF2 relaxation of a slab in our DFT code (76 atoms): 85 s on 16 vCPUs (Intel Xeon).", "rev-vdW-DF2 single point on a slab in our DFT code, with a search for lower electronic states, 3 runs (76 to 82 atoms): 26 to 575 s each on 16 vCPUs (AMD EPYC).", "r²SCAN+rVV10 single point on a slab in our DFT code, with a search for lower electronic states, 2 runs (76 to 82 atoms): 201 to 809 s each on 16 vCPUs (AMD EPYC, Intel Xeon).", "optB88-vdW single point on a slab in our DFT code, with a search for lower electronic states, 2 runs (76 to 82 atoms): 106 to 120 s each on 16 vCPUs (AMD EPYC, Intel Xeon).", "RPBE single point on a slab in our DFT code, with a search for lower electronic states, 2 runs (76 to 82 atoms): 88 to 91 s each on 16 vCPUs (AMD EPYC, Intel Xeon).", "searches for saddles and their ends with a learned potential, and not DFT (82 atoms): 10 s on one shared H100.", "rev-vdW-DF2 force constants of an adsorbate by finite differences in our DFT code (82 atoms): 737 s on 16 vCPUs (AMD EPYC)."]}